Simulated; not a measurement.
{"formula": "K2Li2CdF6", "space_group": "C2/m", "property": "band gap", "method": {"name": "HSE06, without phonons or spin–orbit coupling, but for the values that name the coupling", "program": "dft"}, "notes": ["Coordinates of k are in the reciprocal axes of the conventional cell."], "values": {"band_gap_eV": 6.99, "gap_type": "direct", "valence_top_at": "Γ", "conduction_bottom_at": "Γ", "least_direct_gap_eV": 6.99, "band_gap_with_spin_orbit_eV": 6.99}, "structure": {"cell": {"a": 10.064, "b": 5.892, "c": 6.26, "beta": 116.64}, "sites": [["K", "4i", 0.2101, 0, 0.6674], ["Li", "4i", 0.4356, 0, 0.2488], ["Cd", "2a", 0, 0, 0], ["F", "4i", 0.2418, 0, 0.1156], ["F", "8j", 0.0443, 0.2536, 0.2906]], "relaxed_in": "r²SCAN", "starting_structure": "a calculated one from the Alexandria database"}, "ground_state": {"method": "r²SCAN", "program": "dft", "energy_above_hull_meV_per_atom": 69, "band_gap_eV": 5.63, "magnetic_order": "none"}, "notes_on_the_results": {"notes": ["The valence bands are as high at the zone-boundary point k = (1, 0, 0), to within 0.01 eV.", "Spin–orbit coupling doesn't change the gap in r²SCAN on this structure, and so is taken not to change HSE06's."], "on_the_method": {"known_error": "In our tests on 19 halides to which it gave over 6 eV, HSE06 was 2 eV narrower than the measured gap on average."}}, "run_times": {"this_property": ["HSE06 single point with band energies (11 atoms, 30 k-points, bands at 5 k-points): 12 s on 16 vCPUs (Intel Xeon).", "r²SCAN+SOC single point with band energies (11 atoms, 60 k-points, with a search for the band edges over many further k-points): 13 s on 16 vCPUs (Intel Xeon).", "Together these used 6.7 vCPU-minutes.", "Of these, the runs added for a study of the band edges with spin–orbit coupling (methods run: r²SCAN+SOC) used 3.5 vCPU-minutes.", "A calculation may also rest on runs that weren't added for it."]}}